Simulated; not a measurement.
{"formula": "Rb6CaBr8", "space_group": "R-3", "property": "orbital make-up of the electronic states", "method": {"name": "r²SCAN+rVV10, with Löwdin's projections of the states", "program": "our DFT code", "known_error": "In our tests on 61 crystals, our DFT code and VASP agreed within 0.05 eV on a centre and 1 point on a share nine times in ten, but another choice of orbitals often changes a share by 10 to 60% of itself, and typically moves a centre by 0.1 eV, or by 0.3 for an early metal's d and 0.7 for a metal's p."}, "notes": ["Our DFT code projects the states on free atoms' orbitals, made orthogonal by Löwdin's method, and our own script averages over energy, so counts and shares are approximate.", "A shell's centre is the mean energy of the middle 80% of its filled states, over all its element's atoms, and its marks are the means around their 10% and 90% points. Its count includes its share of the bonds, so a formally empty shell has one too.", "Energies are from the valence-band top, and states are counted down to −17 eV. A shell may have gaps between its marks, so its centre is a mean and needn't be a level. Weight in a distant band can pull a mark far out, and the centre too.", "The shares of the highest filled and the lowest empty state are means over any states that are degenerate with them. Those within 0.3 eV can differ, since a flatter band nearby can outweigh that state.", "The empty d shell of Ca is projected on for the shares, and not for the counts.", "The d shell of Ca is wide enough to take in part of the neighbours' states, so its weight in the filled states can be too high.", "These states are calculated without spin–orbit coupling, which would split Br 4p and Rb 4p.", "The remaining notes are on the crystal's structure and ground state.", "The gap of a halide in r²SCAN+rVV10 is typically 25 to 35% too narrow, by our tests."], "caution": "Some of these results are doubtful; see the notes after them.", "structure": {"cell": {"a": 9.901, "c": 19.779}, "sites": [["Rb", "18f", 0.0172, 0.4071, 0.9193], ["Ca", "3a", 0, 0, 0], ["Br", "6c", 0, 0, 0.3436], ["Br", "18f", 0.0084, 0.2458, 0.0832]], "relaxed_in": "r²SCAN+rVV10", "starting_structure": "a calculated one from the Alexandria database"}, "values": {"filled_shells": {"Rb 4p": {"electrons_per_atom": 6.0, "centre_eV": -9.06, "lower_mark_eV": -9.3, "upper_mark_eV": -8.9}, "Br 4p": {"electrons_per_atom": 5.8, "centre_eV": -0.76, "lower_mark_eV": -1.5, "upper_mark_eV": -0.1}}, "shares_within_0.3_eV_of_the_valence_band_top_percent": {"Br 4p": 98, "the rest": 2}, "shares_within_0.3_eV_of_the_conduction_band_bottom_percent": {"Br 4p": 2, "the rest": 98}, "shares_of_the_highest_filled_state_percent": {"Br 4p": 99, "the rest": 1}, "shares_of_the_lowest_empty_state_percent": {"the rest": 100}}, "ground_state": {"method": "r²SCAN+rVV10", "program": "our DFT code", "energy_above_hull_meV_per_atom": 26, "magnetic_order": "none"}, "notes_on_the_results": {"notes": ["The highest energy at which Rb 4p holds most of the states is −8.91 eV, and the next band begins 6.95 eV above that.", "The rest of the states lies in shells that aren't named, such as most elements' outer s, or in no orbital, as between the atoms. At the conduction-band bottom it is so large that the named shells are a poor description. Most metals' empty p shells aren't projected on, so their neighbours' counts and shares take in part of that weight."]}, "run_times": {"this_property": ["Our DFT code, r²SCAN+rVV10 single point with density of states, 2 runs (15 atoms, 4×4×4 k-mesh, 7×7×7 k-mesh for the density of states): 20 to 24 s each on 16 vCPUs (AMD EPYC).", "Of these, the runs added for the analysis of the shells (methods run: r²SCAN+rVV10) used 5.3 vCPU-minutes.", "Of these, the runs added for the analysis of the band edges (methods run: r²SCAN+rVV10) used 6.4 vCPU-minutes.", "A calculation may also rest on runs that weren't added for it."]}}